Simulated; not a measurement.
{"formula": "CuInS2", "space_group": "P-4m2", "property": "point defect", "of": {"defect": "In vacancy"}, "method": {"name": "r²SCAN supercell at one k-point, searched from several starting structures in PBEsol, corrected for its size, and set against HSE06's band edges, with the energies of the states that are stable or nearly so from a larger supercell of 96 atoms", "program": "VASP 6.6.1, with our DFT code for the band edges and the permittivity, and pydefect 0.10.1 for the correction", "known_error": "This sort of defect wasn't checked systematically, but donors' levels deeper than 0.1 eV were 0.4 eV from measured ones on average, and anion vacancies' 0.6 eV; formation energies were 0.5 eV off for Schottky and Frenkel pairs, nearly all in halides, and a like calculation of neutral oxygen vacancies was 0.8 eV off; those tests had no larger supercell."}, "notes": ["Charges from +1 to −3 were calculated, in a supercell of 48 atoms whose images lie 10.4 Å apart. There, at one mean-value k-point, away from Γ, VASP relaxed 24 defect structures with PBEsol, and then, with r²SCAN, the best at each charge that the defect held. A relaxation stops, often at its first step in the second functional, once it is predicted to gain under 4 meV more in the first or 8 meV in the second, and that gain is counted. One that runs out of steps may have up to 50 meV left. The size correction (after Kumagai and Oba) uses a static permittivity of 11.7 to 12.3 by axis. Across a direct gap of only 0.32 eV that permittivity may be too large, and so the correction too small.", "At a charge of −1 or above, the vacancy's holes can bond the anions around it in many ways. So further starting structures brought those anions together, or moved one towards the empty site. The most promising new structures, if any, were also relaxed in r²SCAN, and count where it finds them clearly lower. A still lower one isn't ruled out.", "The remaining notes are on the crystal's structure and ground state.", "r²SCAN puts Cu's and Ag's filled d levels too high, so such a compound's gap is typically 0.6 to 1.1 eV too narrow, and can close."], "caution": "Some of these results are doubtful; see the notes after them.", "structure": {"cell": {"a": 3.932, "c": 5.49}, "sites": [["Cu", "1a", 0, 0, 0], ["In", "1c", 0.5, 0.5, 0.5], ["S", "2g", 0, 0.5, 0.2222]], "relaxed_in": "r²SCAN", "starting_structure": "a calculated one from the Open Quantum Materials Database"}, "values": {"host_band_gap_eV": 1.12, "stable_charges": [0, -1, -2, -3], "further_charges_may_be_stable": true, "transition_levels": [{"charges": "0/-1", "above_valence_band_eV": null, "below_conduction_band_eV": null}, {"charges": "-1/-2", "above_valence_band_eV": null, "below_conduction_band_eV": null}, {"charges": "-2/-3", "above_valence_band_eV": null, "below_conduction_band_eV": null}], "formation_energy_with_fermi_level_at_valence_band_top_eV": {"0": 2.71, "-1": null, "-2": null, "-3": 4.3}, "formation_energy_with_fermi_level_in_mid_gap_eV": null, "growth_for_these_energies": {"favours_the_defect": "most", "chemical_potentials_from_elements_at_0_K_eV": {"In": -1.84}, "in_equilibrium_with": ["solid Cu₂InS₃ from Alexandria", "solid CuIn₅S₈ from the Materials Project"]}, "opposite_growth": {"chemical_potentials_from_elements_at_0_K_eV": {"In": -0.25}, "in_equilibrium_with": ["elemental Cu", "solid InS from the Materials Project"], "adds_to_formation_energy_eV": 1.59}, "unpaired_electrons": {"0": 1, "-1": 0, "-2": 1, "-3": 0}}, "ground_state": {"method": "r²SCAN", "program": "our DFT code", "energy_above_hull_meV_per_atom": 0, "magnetic_order": "none"}, "notes_on_the_results": {"notes": ["Aligned by the mean electrostatic potential, HSE06's valence-band top lies 0.68 eV below r²SCAN's, and its conduction-band bottom 0.10 eV above r²SCAN's, whose gap is 0.34 eV with the supercell's settings. Unless it is said below, a deep level stays put while those edges move, so its depth changes by that edge's shift.", "With r²SCAN, VASP also relaxed the states that are stable or nearly so in a larger supercell, of 96 atoms whose images lie 13.5 Å apart, and corrected them likewise. That changed their energies by +0.02 eV at 0, +0.19 eV at −1, +0.05 eV at −2 and −0.05 eV at −3. The results include those changes, while the structures, the relaxation that follows a capture and any other state's energy are the first cell's. Counting from the valence-band top, the first cell alone gave (0/−1) at 0.20 eV; (−1/−2) at 0.69 eV; (−2/−3) at 0.77 eV. Not all of that is settled. A still larger cell might move (0/−1), (−1/−2) and the formation energy by up to as much again, either way.", "At a charge of 0 and −2 the hole has a wide orbital made of the band's own states, so that hole's energy is counted from the valence-band top, and moves with it from r²SCAN to HSE06. It isn't clear whether one of its orbitals shifts with a band edge from r²SCAN to HSE06, which leaves its acceptor level, its formation energy, its level (−1/−2) and its level (−2/−3) unsettled.", "At a charge of −3, its 4 nearest S (at first 2.49 Å away) move about 0.15 Å inwards. At a charge of −2, with one unpaired electron, its 4 nearest S (at first 2.49 Å away) move about 0.15 Å inwards. At a charge of −1, one S atom nearby moves 1.0 Å towards the site, and then has 1 S at 2.12 Å, 1 Cu at 2.30 Å and 1 In at 2.53 Å, while one other S atom moves 1.0 Å towards the site. At a charge of 0, with one unpaired electron and 62% of the atoms' spin on five Cu and two S, one S atom nearby moves 1.0 Å towards the site, and then has 1 S at 2.12 Å, 1 Cu at 2.29 Å and 1 In at 2.52 Å, while one other S atom moves 1.0 Å towards the site.", "At a charge of −1 the defect can capture an electron from the conduction-band bottom, which frees 0.58 eV. Its luminescence isn't settled, since its level (−1/−2) turns on whether one of its orbitals moves with a band edge, which is in doubt, so these numbers are only for information. The atoms then move, by 12.6 amu^½ Å in mass-weighted distance, and give 2.17 eV to phonons, which is more than that, so it gives off no light. By the forces that set off that motion, the phonons' mean energy is 8 meV, and so the Huang–Rhys factor is 280. The two states' parabolas cross 0.29 eV up, which is the classical barrier to capture without light. Any error in HSE06's gap passes into these energies.", "With the Fermi level at the conduction-band bottom, Cu on In's site and a distant vacancy of Cu together cost 1.4 eV less, so there this vacancy may turn into such a pair.", "These numbers aren't settled, and are only for information. With the Fermi level at the valence-band top, the formation energy came out at 3.09 eV at a charge of −1 and 3.63 eV at −2. Counted from the valence-band top, the runs put the level (0/−1) at 0.38 eV, the level (−1/−2) at 0.55 eV and the level (−2/−3) at 0.67 eV. In mid-gap the formation energy came out at 2.51 eV.", "With the Fermi level at the valence-band top, the formation energy is 3.53 eV at a charge of +1. By these runs that charge is never stable, and in a larger cell the defect may not keep it.", "The size correction reaches 2.4 eV in the first supercell, so the energy at a charge of −3 is less sure. Only the nearest neighbours are listed, so longer bonds may be left out.", "Another form of this crystal is 1 meV per atom lower, so this one may be unstable to a distortion that this supercell can't hold."]}, "run_times": {"this_property": ["Our DFT code, r²SCAN single point (4 atoms, 96 k-points): 11 s on 4 vCPUs (AMD EPYC 7R43).", "Our DFT code, HSE06 single point with band energies (4 atoms, 245 k-points, bands at 4 k-points): 37 s on 16 vCPUs (AMD EPYC).", "Our DFT code, r²SCAN single point with band energies (4 atoms, 216 k-points, bands at 4 k-points): 7 s on 4 vCPUs (AMD EPYC).", "Our DFT code, r²SCAN DFPT Γ-point phonons, permittivity and Born charges with their ground state (4 atoms, 490 k-points, 5,415-point k-mesh for the density and further k-points of its own for the field's response): 2.0 min on 4 vCPUs (Intel Xeon Platinum 8488C).", "pydefect, finite-size charge corrections, 31 runs: 2 to 4 s each on 4 vCPUs, summing to 82 s.", "Its runs, timed or not, include those on the perfect crystal, and any on an element, but not those behind its hull of competing phases."]}}